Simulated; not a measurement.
{"step": "NH3* + Br* → NH2* + HBr*", "face": "NbSi₂(10-12)", "about": "Part of a network of reactions for the thermal atomic layer deposition of NbSi2 on itself. The slab was cut from the crystal at rev-vdW-DF2's lattice (a = 4.810, c = 6.607 Å), and is 7.6 Å thick, with its lowest 52% of atoms held and Si outermost. In rev-vdW-DF2 it had the lowest surface energy, by only 1 to 3%, of 24 endings of 6 low-index faces that aren't polar, each in its smallest cell, at chemical potentials midway between those of the film's equilibria with its two neighbouring solids. In rev-vdW-DF2's tests of this slab with Cl, CO and an adatom, a finer k-mesh than the energies' moved an energy of adsorption by up to 0.006 eV (0.5%), a wider cell (where the site was the same) by 0.01 eV (1.0%), and more held layers by 0.03 eV (2.5%), where the percentages are of those energies' mean size.", "method": "Plane-wave PAW DFT in our DFT code. rev-vdW-DF2 made the structures and vibrations, from starts that learned potentials proposed, and r²SCAN+rVV10, optB88-vdW and RPBE are single points on those structures. optB88-vdW is close kin to rev-vdW-DF2, so their agreement shows little, and RPBE has no dispersion, so it binds large fragments too weakly. A star marks what is adsorbed. Each fragment is alone in its cell on a clean face, where a film that grows is crowded and rough. Energies are electronic, with no zero-point energy unless they say so. The slab is Nb27Si60, with its lowest 45 atoms held, in a cell of 1.53 nm² by 25 Å, with a dipole correction. Its k-mesh is 2×2 shifted for structures and 3×3 shifted for energies, which are extrapolated from a Gaussian smearing of 0.2 eV. Each energy had a search for lower electronic states. rev-vdW-DF2's also tested for a magnet, and the other methods have spin only where it found one. Wavenumbers are with the slab held still, so by the reduced mass the stretch of a bond to one of its atoms is too low, by up to about half where that atom is much the lighter. Reactants and products are each at their lowest found, and apart, from runs that aren't among those timed here. Atoms count as bonded within 1.22 times the sum of their covalent radii plus 0.1 Å, and hollows of different stacking aren't told apart.", "search": "The learned potential PET-MAD began 18 scans and 40 guesses with the bonds half made, and refined the lowest, which it also tried at 24 other places. Another learned potential climbed from 32 copies of the lowest tops. DFT tried 3 of the lowest paths, and a lower one may exist. Moves between sites and conformers are taken to be faster than the step. One calculator jumped between all these structures, which is the likely cause of any warning on its trajectory's energy.", "known_errors": ["Against 15 barriers of small molecules on Ru, Rh, Ir and NiAl, derived from measurements (three are those of functionals that match molecular beams, one of them RPBE), the mean absolute error was 0.41 eV (46% of the mean size) in rev-vdW-DF2, 0.50 (55%) in r²SCAN+rVV10, 0.35 (39%) in optB88-vdW and 0.16 (18%) in RPBE. On average rev-vdW-DF2 put the 7 from the gas 0.56 eV (77%) too low, the 5 splittings on the surface 0.29 eV (31%) too low and the 3 recombinations 0.28 eV (22%) too high. In rev-vdW-DF2, 29 differences between them of over 0.2 eV (0.87 on average) were 58% off, and 86% had the right sign. So rev-vdW-DF2 missed our pass mark (0.2 eV and 25%, with differences under 50% off and 85% right in sign). RPBE met it. Trends between faces are barely tested. No measured case had a halogen, a precursor or a large ligand, or was on Mo or a silicide.", "A random 162 steps were searched again on PET-MAD alone, about three times as hard and from another seed. In rev-vdW-DF2 its top was over 0.1 eV lower (about 14% of a typical barrier) in 24, and that much higher in 11. Only 10 of the lower ones were converged saddles that lead to the products, and those were at most 0.5 eV lower.", "As a test of the program alone, VASP made r²SCAN+rVV10 single points on the same structures for 1099 steps of smaller fragments without spin. Its barriers differed from our DFT code's by a mean 0.004 eV (0.6% of their mean size), and by at most 0.03."], "outcome": "The top is a saddle that was converged on DFT's forces, with a negative curvature along its mode. DFT relaxations from its two sides gave the structures before and after it. Those could stop at 0.05 eV/Å, so either may be a shelf and no true minimum.", "top_above_the_reactants_eV": {"rev-vdW-DF2": 1.35, "r²SCAN+rVV10": 1.37, "optB88-vdW": 1.36, "RPBE": 1.39, "range": "0.04 eV, 3% of their mean size (0.02 eV without RPBE)"}, "reaction_energy_eV": {"rev-vdW-DF2": 0.93, "r²SCAN+rVV10": 0.99, "optB88-vdW": 0.9, "RPBE": 0.85, "range": "0.14 eV, 15% of their mean size (0.09 eV without RPBE)", "signs": "agree"}, "rates": {"about": "By transition-state theory, at kT/h over the highest in free energy of the top and the two sides, with no tunnelling, diffusion or count of equivalent paths. Where two fragments meet, a constant is per site, and is to be multiplied by both coverages. The adsorbate's atoms vibrate harmonically on a rigid slab, with imaginary modes and those under 50 cm⁻¹ raised to that, which understates the entropy of what is loosely bound.", "°C": [200, 300, 400], "forward": {"rev-vdW-DF2_zero_point_change_to_the_top_eV": -0.18, "rev-vdW-DF2_prefactor_over_the_top_at_300_°C_per_s": "3.1e+12", "log10_rate_constant_per_s": {"rev-vdW-DF2": [0.0, 2.2, 3.7], "r²SCAN+rVV10": [-0.2, 2.1, 3.6], "optB88-vdW": [-0.1, 2.1, 3.7], "RPBE": [-0.4, 1.9, 3.5], "range": [0.4, 0.3, 0.2], "range_without_RPBE": [0.2, 0.1, 0.1]}}, "backward": {"rev-vdW-DF2_zero_point_change_to_the_top_eV": -0.03, "rev-vdW-DF2_prefactor_over_the_top_at_300_°C_per_s": "1.3e+12", "log10_rate_constant_per_s": {"rev-vdW-DF2": [8.0, 8.7, 9.2], "r²SCAN+rVV10": [8.4, 9.1, 9.5], "optB88-vdW": [7.5, 8.3, 8.8], "RPBE": [6.7, 7.6, 8.3], "range": [1.7, 1.5, 1.2], "range_without_RPBE": [0.9, 0.8, 0.7]}}}, "in_rev-vdW-DF2": {"apart": {"NH3*": "N to 1 Nb", "Br*": "Br to 1 Nb and 1 Si", "HBr*": "no bond to the slab", "NH2*": "N to 1 Nb and 1 Si"}, "along_the_path": {"before": {"eV_against_the_top_on_the_structures_mesh": -1.06, "parting_N1–H3_Å": 1.03, "forming_H3–Br5_Å": 2.85, "bonded": "N to 1 Si; Br to 1 Nb and 1 Si"}, "top": {"eV_against_the_top_on_the_structures_mesh": 0.0, "parting_N1–H3_Å": 1.63, "forming_H3–Br5_Å": 1.56, "bonded": "N to 1 Nb and 1 Si; Br to 1 Nb"}, "after": {"eV_against_the_top_on_the_structures_mesh": -0.3, "parting_N1–H3_Å": 3.6, "forming_H3–Br5_Å": 1.47, "bonded": "N to 1 Nb and 1 Si; Br to 1 Nb"}}, "at_the_top": {"bonds_to_the_slab_Å": {"N1–Si(s)": [1.83], "N1–Nb(s)": [2.69], "Br5–Nb(s)": [2.94]}, "own_bonds_Å": {"N1–H2": 1.03, "N1–H4": 1.02, "H3–Br5": 1.56}, "bader_charge_e": -0.7, "bader_charges_e": {"N1": -1.44, "H2": 0.39, "H3": 0.27, "H4": 0.4, "Br5": -0.33}, "work_function_eV": {"clean": 4.98, "with_it": 4.51}, "d_band_centre_of_the_bonded_atoms_when_clean_eV": 0.64, "largest_move_of_a_slab_atom_Å": 0.21, "wavenumbers_cm-1": "343i 39 69 97 165 451 502 602 718 759 909 1325 1472 3285 3433", "structure_Å": "N1 0.00 0.00 1.36; H2 0.93 -0.33 1.66; H3 -0.86 -1.16 2.10; H4 -0.25 0.89 1.81; Br5 -1.77 -2.43 2.24; Nb(s) 1.54 0.68 -0.74; Si(s) -0.81 -0.53 -0.19; Nb(s) -1.70 -2.92 -0.65"}}, "run_times": ["a search for a fragment's poses with the learned potential PET-MAD (91 atoms): 166 s on 16 vCPUs (AMD EPYC).", "a search for a step's saddles with the learned potential PET-MAD (92 atoms): 615 s on 16 vCPUs (Intel Xeon).", "rev-vdW-DF2 search for a saddle and its ends in our DFT code, with the learned potential PET-MAD choosing the steps, 2 runs (92 atoms): 586 to 1,122 s each on 16 vCPUs (AMD EPYC, Intel Xeon).", "rev-vdW-DF2 relaxation of a slab in our DFT code (87 atoms): 33 s on 16 vCPUs (AMD EPYC).", "rev-vdW-DF2 single point on a slab in our DFT code, with a search for lower electronic states, 3 runs (87 to 92 atoms): 16 to 612 s each on 16 vCPUs (AMD EPYC, Intel Xeon).", "r²SCAN+rVV10 single point on a slab in our DFT code, with a search for lower electronic states, 2 runs (87 to 92 atoms): 89 to 439 s each on 16 vCPUs (AMD EPYC, Intel Xeon).", "optB88-vdW single point on a slab in our DFT code, with a search for lower electronic states, 2 runs (87 to 92 atoms): 48 to 64 s each on 16 vCPUs (AMD EPYC).", "RPBE single point on a slab in our DFT code, with a search for lower electronic states, 2 runs (87 to 92 atoms): 24 to 127 s each on 16 vCPUs (AMD EPYC, Intel Xeon).", "searches for saddles and their ends with a learned potential, and not DFT (92 atoms): 47 s on one shared H100.", "rev-vdW-DF2 force constants of an adsorbate by finite differences in our DFT code (92 atoms): 399 s on 16 vCPUs (AMD EPYC)."]}